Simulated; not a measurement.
{"formula": "Sc5Pt2Au2", "space_group": "Cmce", "property": "Mössbauer parameters", "of": {"nucleus": "197Au"}, "method": {"name": "r²SCAN", "program": "dft", "known_error": "Those of linear gold(I) were 11 to 38% too small, and those of square-planar gold(III) up to 1.9 mm/s off, most of all where the measured one is near zero. These runs use the DFT code's usual PAW data, as the ground state did."}, "notes": ["The hyperfine field rests on the calculated magnetic order, leaves out its orbital and dipolar parts, which can be as large, and isn't given as a value. It has hardly been tested at this nucleus, and may be several times off.", "Spin–orbit coupling is left out, which can move the gradients at and beside Pt and Au. In our tests it moved some heavy elements' by next to nothing, and Bi's in Bi₂Se₃ by over half.", "The gradients are those of the magnetic state, whose order, uneven filling of the orbitals or slight distortion can give a site a gradient or an asymmetry that the structure's symmetry forbids.", "The line was fitted to shifts from −1.47 to +2.45 mm/s, so one outside that range may be further off."], "caution": "The crystal's structure or ground state is in some doubt; see the notes after the results.", "values": {"sites": {"Au": {"isomer_shift_mm_per_s": null, "quadrupole_splitting_mm_per_s": -1.96, "Vzz_1e21_V_per_m2": -18.4, "asymmetry": 0.13, "Vzz_axis": "along a", "contact_hyperfine_field_T": null}}}, "structure": {"cell": {"a": 15.085, "b": 6.875, "c": 6.98}, "sites": [["Sc", "4a", 0, 0, 0], ["Sc", "16g", 0.1354, 0.1748, 0.3274], ["Pt", "8f", 0, 0.1351, 0.6379], ["Au", "8d", 0.2122, 0, 0]], "relaxed_in": "r²SCAN", "starting_structure": "a calculated one from the Alexandria database"}, "ground_state": {"method": "r²SCAN", "program": "dft", "energy_above_hull_meV_per_atom": 39, "magnetic_order": "ferromagnetic"}, "notes_on_the_results": {"notes": ["The parameters are for atoms at rest. Velocities are for the γ ray of 77.3 keV. The splitting has the sign of eQVzz, for the ground level's tabulated quadrupole moment Q of +547 mb (Stone, IAEA, INDC(NDS)-0833, 2021).", "At Au the isomer shift comes out as +7.41 mm/s.", "At Au the calculation gives a contact hyperfine field of −0.8 T, counted as positive along the crystal's net spin moment.", "By Löwdin's projections in the DFT code, Au's d orbitals hold 9.59 electrons, and dxy + dx²−y² − (dxz + dyz)/2 − dz² is +0.02, with z along the axis of Vzz. These counts move charge from anions to cations, so they compare only between sites with like neighbours, and to about 0.03 electron. A positive imbalance makes Vzz more positive, but uneven p orbitals, which aren't counted, often outweigh it.", "The isomer shift is against a source in Pt, from the density at the nucleus by a straight line that is fitted to the measured shifts of 12 sites. It misses those by nearly a fifth of their range, so the shift isn't given as a value.", "The remaining notes are on the crystal's structure and ground state.", "DFT often gives a metal weak moments that the real one lacks, so this one's may not be real."]}, "run_times": {"this_property": ["r²SCAN single point with electric field gradients (18 atoms, 640 k-points, spin-polarised): 5.2 min on 16 vCPUs (Intel Xeon).", "r²SCAN single point with electric field gradients on a coarser k-mesh as a check (18 atoms, 300 k-points, spin-polarised): 3.1 min on 16 vCPUs (Intel Xeon).", "r²SCAN single point (18 atoms, 300 k-points, spin-polarised): 1.9 min on 16 vCPUs (Intel Xeon).", "Together these used 2.7 vCPU-hours."]}}